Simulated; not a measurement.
{"formula": "Mn6CoNi", "space_group": "P4/mmm", "property": "Bader charges", "method": {"name": "r²SCAN, with Bader's analysis of the density", "program": "our DFT code", "known_error": "In our tests on over 100 crystals, our DFT code's and VASP's mean charges of an element differed by 0.01 e in the median, and by about 0.3 e at most, in perchlorates, where our DFT code's match a calculation with all the electrons."}, "notes": ["A Bader charge is not an oxidation state: in a salt it's usually smaller, and in an alloy it also counts how the atoms share the space.", "Our own script averages the atoms' charges, and gives any maximum of the density on a bond between two like atoms of a non-metal or metalloid to those atoms.", "Electrons between the atoms, as in an electride, count as an atom's unless the density has a maximum there.", "The remaining notes are on the crystal's structure and ground state.", "r²SCAN puts the magnetic metals Cr, Fe and Co too low in energy beside many of their compounds, so one that has been made can seem unstable, most of all where that element is among its competing phases.", "A non-collinear magnetic order, of which none was calculated, may be lower.", "r²SCAN can give a metal moments that are too large, or that the real one lacks, and can choose the wrong order.", "r²SCAN's large moments on Mn made several metals' volumes over 5% too large in our tests."], "caution": "The crystal's structure or ground state is in some doubt; see the notes after the results.", "structure": {"cell": {"a": 5.194, "c": 3.772}, "sites": [["Mn", "2e", 0, 0.5, 0.5], ["Mn", "4j", 0.25, 0.25, 0], ["Co", "1b", 0, 0, 0.5], ["Ni", "1d", 0.5, 0.5, 0.5]], "relaxed_in": "r²SCAN", "starting_structure": "a calculated one from the Alexandria database"}, "values": {"mean_charges_e": {"Mn": 0.22, "Co": -0.61, "Ni": -0.72}, "mean_basin_volumes_Å3": {"Mn": 12.3, "Co": 13.9, "Ni": 14.0}}, "ground_state": {"method": "r²SCAN", "program": "our DFT code", "energy_above_hull_meV_per_atom": 66, "magnetic_order": "ferrimagnetic"}, "notes_on_the_results": {"notes": ["The remaining notes are on the crystal's structure and ground state.", "In its magnetic order, a distortion strains the crystal by up to 2.5% and shifts atoms by up to 0.06 Å, which is averaged out in the structure that is given."]}, "run_times": {"this_property": ["Our DFT code, r²SCAN single point with Bader charges (8 atoms, 900 k-points, spin-polarised): 41 s on 16 vCPUs (AMD EPYC)."]}}